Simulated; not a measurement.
{"step": "Al(N(CH3)2)2Cl* → Al(N(CH3)2)2* + Cl*", "face": "RhAl(110)", "about": "Part of a network of reactions for the thermal atomic layer deposition of RhAl on itself. The slab was cut from the crystal at rev-vdW-DF2's lattice (a = 2.990 Å), and is 6.4 Å thick, with its lowest 50% of atoms held and Al and Rh outermost. In rev-vdW-DF2 it had the lowest surface energy of 8 endings of 5 low-index faces that aren't polar, each in its smallest cell, at chemical potentials midway between those of the film's equilibria with its two neighbouring solids. In rev-vdW-DF2's tests of this slab with Cl, CO and an adatom, a finer k-mesh than the energies' moved an energy of adsorption by up to 0.04 eV (2.3%), a wider cell (where the site was the same) by 0.009 eV (0.5%), and more held layers by 0.06 eV (3.7%), where the percentages are of those energies' mean size.", "method": "Plane-wave PAW DFT in our DFT code. rev-vdW-DF2 made the structures and vibrations, from starts that learned potentials proposed, and r²SCAN+rVV10, optB88-vdW and RPBE are single points on those structures. optB88-vdW is close kin to rev-vdW-DF2, so their agreement shows little, and RPBE has no dispersion, so it binds large fragments too weakly. A star marks what is adsorbed. Each fragment is alone in its cell on a clean face, where a film that grows is crowded and rough. Energies are electronic, with no zero-point energy unless they say so. The slab is Al32Rh32, with its lowest 32 atoms held, in a cell of 1.01 nm² by 25 Å, with a dipole correction. Its k-mesh is 2×2 shifted for structures and 3×3 for energies, which are extrapolated from a Gaussian smearing of 0.2 eV. Each energy had a search for lower electronic states. rev-vdW-DF2's also tested for a magnet, and the other methods have spin only where it found one. Wavenumbers are with the slab held still, so by the reduced mass the stretch of a bond to one of its atoms is too low, by up to about half where that atom is much the lighter. Reactants and products are each at their lowest found, and apart, from runs that aren't among those timed here. Free molecules and solids were relaxed in rev-vdW-DF2 too, in cells and meshes of their own, and each method has one cutoff for them and the slab. Atoms count as bonded within 1.22 times the sum of their covalent radii plus 0.1 Å, and hollows of different stacking aren't told apart.", "search": "The learned potential PET-MAD began 18 scans and 40 guesses with the bonds half made, and refined the lowest, which it also tried at 24 other places. Another learned potential climbed from 32 copies of the lowest tops. DFT tried 3 of the lowest paths, and a lower one may exist. Moves between sites and conformers are taken to be faster than the step. One calculator jumped between all these structures, which is the likely cause of any warning on its trajectory's energy.", "known_errors": ["Against 15 barriers of small molecules on Ru, Rh, Ir and NiAl, derived from measurements (three are those of functionals that match molecular beams, one of them RPBE), the mean absolute error was 0.41 eV (46% of the mean size) in rev-vdW-DF2, 0.50 (55%) in r²SCAN+rVV10, 0.35 (39%) in optB88-vdW and 0.16 (18%) in RPBE. On average rev-vdW-DF2 put the 7 from the gas 0.56 eV (77%) too low, the 5 splittings on the surface 0.29 eV (31%) too low and the 3 recombinations 0.28 eV (22%) too high. In rev-vdW-DF2, 29 differences between them of over 0.2 eV (0.87 on average) were 58% off, and 86% had the right sign. So rev-vdW-DF2 missed our pass mark (0.2 eV and 25%, with differences under 50% off and 85% right in sign). RPBE met it. Trends between faces are barely tested. No measured case had a halogen, a precursor or a large ligand, or was on Mo or a silicide.", "In all 26 whole reactions that were checked against tabulated enthalpies (of metal halides, carbonyls and RuO₄), all four methods put the way from the gaseous precursor to the film too far uphill, by a mean 1.6 to 1.9 eV a molecule (47% to 57% of the mean size). Their spread doesn't show this error, and how it's shared among the steps is unknown.", "A random 162 steps were searched again on PET-MAD alone, about three times as hard and from another seed. In rev-vdW-DF2 its top was over 0.1 eV lower (about 14% of a typical barrier) in 24, and that much higher in 11. Only 10 of the lower ones were converged saddles that lead to the products, and those were at most 0.5 eV lower.", "As a test of the program alone, VASP made r²SCAN+rVV10 single points on the same structures for 1099 steps of smaller fragments without spin. Its barriers differed from our DFT code's by a mean 0.004 eV (0.6% of their mean size), and by at most 0.03."], "outcome": "The top is a saddle that was converged on DFT's forces, with a negative curvature along its mode. DFT relaxations from its two sides gave the structures before and after it. Those could stop at 0.05 eV/Å, so either may be a shelf and no true minimum.", "top_above_the_reactants_eV": {"rev-vdW-DF2": 0.52, "r²SCAN+rVV10": 0.5, "optB88-vdW": 0.61, "RPBE": 0.41, "range": "0.20 eV, 39% of their mean size (0.11 eV without RPBE)"}, "top_above_the_free_molecule_eV": {"rev-vdW-DF2": -2.23, "r²SCAN+rVV10": -2.44, "optB88-vdW": -2.29, "RPBE": -0.69, "range": "1.75 eV, 92% of their mean size (0.21 eV without RPBE)", "signs": "agree"}, "reaction_energy_eV": {"rev-vdW-DF2": 0.18, "r²SCAN+rVV10": 0.13, "optB88-vdW": 0.31, "RPBE": 0.23, "range": "0.18 eV, 85% of their mean size (0.18 eV without RPBE)", "signs": "agree"}, "rates": {"about": "By transition-state theory, at kT/h over the highest in free energy of the top and the two sides, with no tunnelling, diffusion or count of equivalent paths. Where two fragments meet, a constant is per site, and is to be multiplied by both coverages. The adsorbate's atoms vibrate harmonically on a rigid slab, with imaginary modes and those under 50 cm⁻¹ raised to that, which understates the entropy of what is loosely bound.", "°C": [200, 300, 400], "forward": {"rev-vdW-DF2_zero_point_change_to_the_top_eV": -0.06, "rev-vdW-DF2_prefactor_over_the_top_at_300_°C_per_s": "5.7e+13", "log10_rate_constant_per_s": {"rev-vdW-DF2": [8.8, 9.7, 10.4], "r²SCAN+rVV10": [9.0, 9.9, 10.5], "optB88-vdW": [7.8, 8.9, 9.6], "RPBE": [9.9, 10.6, 11.1], "range": [2.1, 1.7, 1.5], "range_without_RPBE": [1.2, 1.0, 0.9]}}, "backward": {"rev-vdW-DF2_zero_point_change_to_the_top_eV": -0.02, "rev-vdW-DF2_prefactor_over_the_top_at_300_°C_per_s": "2.2e+13", "log10_rate_constant_per_s": {"rev-vdW-DF2": [10.0, 10.6, 11.0], "r²SCAN+rVV10": [9.6, 10.3, 10.8], "optB88-vdW": [10.4, 10.9, 11.3], "RPBE": [11.6, 11.9, 12.1], "range": [2.0, 1.6, 1.3], "range_without_RPBE": [0.8, 0.6, 0.5]}}, "from_the_gas": {"about": "Of an ideal gas that is trapped at every collision, and then either leaves or takes this step, on 15 sites a nm².", "collisions_per_site_and_s_at_10_Pa": [6600.0, 6000.0, 5500.0], "log10_chance_per_collision": {"rev-vdW-DF2": [0.0, 0.0, 0.0], "r²SCAN+rVV10": [0.0, 0.0, 0.0], "optB88-vdW": [0.0, 0.0, 0.0], "RPBE": [0.0, -0.3, -0.8], "range": [0.0, 0.3, 0.8], "range_without_RPBE": [0.0, 0.0, 0.0]}}}, "in_rev-vdW-DF2": {"apart": {"Al(N(CH3)2)2Cl*": "Al to 2 Al and 1 Rh; N to 1 Al (×2)", "Al(N(CH3)2)2*": "Al to 2 Al and 2 Rh; N to 1 Al (×2)", "Cl*": "Cl to 1 Al and 2 Rh"}, "along_the_path": {"before": {"eV_against_the_top_on_the_structures_mesh": -0.12, "parting_Al1–Cl20_Å": 2.29, "bonded": "Al to 1 Al and 2 Rh; N to 1 Al; Cl to 1 Rh"}, "top": {"eV_against_the_top_on_the_structures_mesh": 0.0, "parting_Al1–Cl20_Å": 2.71, "bonded": "Al to 2 Al and 2 Rh; N to 1 Al; Cl to 1 Al and 1 Rh"}, "after": {"eV_against_the_top_on_the_structures_mesh": -0.19, "parting_Al1–Cl20_Å": 3.89, "bonded": "Al to 2 Al and 2 Rh; N to 1 Al; Cl to 1 Al and 1 Rh"}}, "at_the_top": {"bonds_to_the_slab_Å": {"Al1–Rh(s)": [2.46, 2.93], "Al1–Al(s)": [2.8, 3.07], "N15–Al(s)": [2.05], "Cl20–Rh(s)": [2.54], "Cl20–Al(s)": [2.62]}, "own_bonds_Å": {"Al1–N6": 1.8, "C2–N6": 1.45, "N6–C7": 1.45, "Al1–N15": 1.96, "C11–N15": 1.48, "N15–C16": 1.48, "Al1–Cl20": 2.71}, "bader_charge_e": -0.19, "bader_charges_e": {"Al1": 2.15, "C2": 0.36, "N6": -1.39, "C7": 0.35, "C11": 0.3, "N15": -1.49, "C16": 0.29, "Cl20": -0.69}, "work_function_eV": {"clean": 5.05, "with_it": 4.48}, "d_band_centre_of_the_bonded_atoms_when_clean_eV": -1.61, "largest_move_of_a_slab_atom_Å": 0.4, "wavenumbers_cm-1": "71i 45 51 66 84 87 102 131 161 170 187 195 204 220 241 246 274 278 289 362 375 452 503 624 884 968 1014 1048 1073 1074 1087 1118 1133 1154 1200 1246 1380 1387 1406 1407 1413 1413 1422 1430 1434 1443 1447 1463 2843 2858 2875 2886 2897 2899 2951 2961 2963 2980 2997 3010", "structure_Å": "Al1 0.00 0.00 2.08; C2 0.72 -2.33 3.65; H3 0.16 -2.79 4.49; H4 1.79 -2.55 3.80; H5 0.39 -2.84 2.73; N6 0.46 -0.91 3.57; C7 0.83 -0.23 4.80; H8 0.25 -0.62 5.66; H9 0.64 0.85 4.72; H10 1.90 -0.36 5.03; C11 -0.97 2.70 3.06; H12 -0.06 3.13 2.62; H13 -0.79 2.55 4.14; H14 -1.80 3.42 2.93; N15 -1.31 1.41 2.41; C16 -2.48 0.84 3.12; H17 -2.74 -0.15 2.72; H18 -3.36 1.50 3.01; H19 -2.25 0.73 4.20; Cl20 2.16 1.64 2.15; Al(s) -1.58 1.57 0.38; Al(s) 1.97 -0.96 -0.07; Rh(s) 1.06 1.60 -0.14; Rh(s) -0.60 -0.89 -0.14; Al(s) 3.70 1.49 0.04"}}, "notes": ["No barrier was sought between the gas and its adsorbed state."], "run_times": ["a search for a fragment's poses with the learned potential PET-MAD (84 atoms): 824 s on 16 vCPUs (Intel Xeon).", "a search for a step's saddles with the learned potential PET-MAD (84 atoms): 943 s on 16 vCPUs (Intel Xeon).", "rev-vdW-DF2 search for a saddle and its ends in our DFT code, with the learned potential PET-MAD choosing the steps (84 atoms): 677 s on 16 vCPUs (Intel Xeon).", "rev-vdW-DF2 relaxation of a slab in our DFT code (64 atoms): 21 s on 16 vCPUs (AMD EPYC).", "rev-vdW-DF2 single point on a slab in our DFT code, with a search for lower electronic states, 3 runs (64 to 84 atoms): 12 to 283 s each on 16 vCPUs (AMD EPYC, Intel Xeon).", "r²SCAN+rVV10 single point on a slab in our DFT code, with a search for lower electronic states, 2 runs (64 to 84 atoms): 72 to 108 s each on 16 vCPUs (AMD EPYC).", "optB88-vdW single point on a slab in our DFT code, with a search for lower electronic states, 2 runs (64 to 84 atoms): 21 to 32 s each on 16 vCPUs (AMD EPYC).", "RPBE single point on a slab in our DFT code, with a search for lower electronic states, 2 runs (64 to 84 atoms): 18 to 22 s each on 16 vCPUs (AMD EPYC).", "searches for saddles and their ends with a learned potential, and not DFT (84 atoms): 9 s on one shared H100.", "rev-vdW-DF2 force constants of an adsorbate by finite differences in our DFT code, 4 runs (84 atoms): 373 to 1,513 s each on 16 vCPUs (AMD EPYC, Intel Xeon)."]}